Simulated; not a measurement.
{"material": "CaCu4In", "structure_type": "space group F-43m", "space_group": "F-43m (216)", "method": "Plane-wave PAW DFT, on a perfect, fully ordered crystal. r²SCAN, PBEsol and RPBE each relaxed it at 0 K within its space group, and searched its primitive cell for a lower electronic or magnetic state. Each keeps its own lattice. The main method is r²SCAN, whose lattice and moments any further method takes, with no such search. Spin–orbit coupling is left out unless it's named. The linearised Boltzmann equation was solved with harmonic phonons and their couplings from density-functional perturbation theory. It leaves out thermal expansion, anharmonicity, defects, and scattering by other electrons or by spins. A mean resistivity is that of the mean conductivity. A mean free path is the Fermi surface's ρλ over the resistivity, unless it's weighted by the current.", "lab_check": "This method missed its lab check. At room temperature the main method differed from the measured phonon-limited resistivities of 10 compounds by a factor of 1.6 on average (7 too low). Studies of one compound can differ by 70%. It differed from 16 less certain values, most of which include defects' resistance, by a factor of 1.9 on average (15 too low).", "conventional_cell_by_method": {"r²SCAN": {"a_A": 7.1863}, "PBEsol": {"a_A": 7.1372}, "RPBE": {"a_A": 7.3801}}, "primitive_cell_in_r²SCAN": {"vectors_A": [[0.0, 3.5931, 3.5931], [3.5931, 0.0, 3.5931], [3.5931, 3.5931, 0.0]], "fractional_sites": [["Ca", 0.0, 0.0, 0.0], ["Cu", 0.6243, 0.6243, 0.6243], ["Cu", 0.6243, 0.6243, 0.1272], ["Cu", 0.6243, 0.1272, 0.6243], ["Cu", 0.1272, 0.6243, 0.6243], ["In", 0.25, 0.25, 0.25]]}, "by_method": {"r²SCAN": {"resistivity_uohm_cm": {"295 K": 14.3, "373 K": 18.2, "673 K": 33.2}, "at_295_K": {"mean_free_path_nm": 8.23, "current_weighted_mean_free_path_nm": 9.36}, "on_the_0_K_Fermi_surface": {"electron_phonon_coupling": 0.348, "transport_coupling": 0.345, "log_mean_phonon_meV": 14.2, "squared_plasma_energy_eV2": 26.5}}, "PBEsol": {"resistivity_uohm_cm": {"295 K": 13.3, "373 K": 17.0, "673 K": 31.3}, "at_295_K": {"mean_free_path_nm": 8.7, "current_weighted_mean_free_path_nm": 9.81}, "on_the_0_K_Fermi_surface": {"electron_phonon_coupling": 0.313, "transport_coupling": 0.31, "log_mean_phonon_meV": 14.6, "squared_plasma_energy_eV2": 25.9}}, "RPBE": {"resistivity_uohm_cm": {"295 K": 15.2, "373 K": 19.1, "673 K": 34.7}, "at_295_K": {"mean_free_path_nm": 7.87, "current_weighted_mean_free_path_nm": 8.92}, "on_the_0_K_Fermi_surface": {"electron_phonon_coupling": 0.383, "transport_coupling": 0.376, "log_mean_phonon_meV": 12.8, "squared_plasma_energy_eV2": 26.0}}, "r²SCAN with spin–orbit coupling": {"resistivity_uohm_cm": {"295 K": 14.5, "373 K": 18.5, "673 K": 33.7}, "at_295_K": {"mean_free_path_nm": 8.12, "current_weighted_mean_free_path_nm": 9.25}, "on_the_0_K_Fermi_surface": {"electron_phonon_coupling": 0.351, "transport_coupling": 0.348, "log_mean_phonon_meV": 14.2, "squared_plasma_energy_eV2": 26.2}}}, "mean_resistivity_at_295_K": {"range_across_methods_as_percent_of_their_mean": 13.0, "over_copper's_in_the_same_functional": {"r²SCAN": 8.62, "PBEsol": 8.2, "RPBE": 8.12, "r²SCAN with spin–orbit coupling": 8.77}}, "convergence_in_r²SCAN_at_295_K": {"meshes": {"electrons": [16, 16, 16], "phonons": [4, 4, 4], "scattering": [16, 16, 16]}, "compared_with": {"electrons": [24, 24, 24], "phonons": [6, 6, 6], "scattering": [24, 24, 24]}, "largest_change_of_the_resistivity_along_an_axis_percent": 0.1}, "run_times": ["r²SCAN relaxation of the crystal, with a search for lower electronic states, in the DFT code (6 atoms): 78 s on 32 vCPUs (Intel Xeon).", "PBEsol relaxation of the crystal, with a search for lower electronic states, in the DFT code (6 atoms): 114 s on 32 vCPUs (Intel Xeon).", "RPBE relaxation of the crystal, with a search for lower electronic states, in the DFT code (6 atoms): 30 s on 32 vCPUs (AMD EPYC).", "r²SCAN phonons and phonon-limited resistivity, in the DFT code, 2 runs (6 atoms): 721 to 13,012 s each on 32 vCPUs (AMD EPYC, Intel Xeon).", "PBEsol phonons and phonon-limited resistivity, in the DFT code (6 atoms): 454 s on 32 vCPUs (Intel Xeon).", "RPBE phonons and phonon-limited resistivity, in the DFT code, 2 runs (6 atoms): 53 to 56 s each on one H100.", "r²SCAN with spin–orbit coupling phonons and phonon-limited resistivity, in the DFT code, 2 runs (6 atoms): 286 to 297 s each on one H100.", "r²SCAN phonons and phonon-limited resistivity, in the DFT code (6 atoms): 89 s on one H100.", "PBEsol phonons and phonon-limited resistivity, in the DFT code (6 atoms): 49 s on one H100."]}